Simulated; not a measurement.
{"formula": "Cs2CuPuBr6", "space_group": "C2/m", "property": "magnetic ground state among collinear orders", "method": {"name": "r²SCAN+U (U = 1 eV on Pu)", "program": "dft", "known_error": "Our tests don't give its error for the magnetic order of a compound of Np or Pu, and it can choose the wrong order, or give one to a crystal that really has none."}, "notes": ["The moments are spins alone, and a site's is that within a sphere whose radius is about 0.4 of its atom's shortest bond.", "The values with spin–orbit coupling rest on a further run, with no atom moved and the spins started along c. All the others leave it out. A small change in an actinide's spin doesn't show that the coupling matters little.", "r²SCAN binds monovalent Cu in halides too weakly against divalent Cu and the metal, by 0.3 to 0.5 eV for each Cu atom in our tests against measurement. So it makes the real CuCl, CuBr and CuI unstable, and halides with less Cu too stable.", "The moments on plutonium are the spins alone, without the orbital moment, which opposes the spin and is usually as large or larger. The real moments on plutonium, and their order, may be quite different, or they may vanish. With five 5f electrons plutonium's real moment is about 1 μB at most, and with six it is zero, so a larger spin here doesn't mean a larger real moment."], "caution": "Some of these results are doubtful; see the notes after them.", "values": {"magnetic_order": "ferromagnetic", "kind_of_order_is_decided_in_this_method": false, "net_moment_μB_per_formula_unit": 5.0, "magnetisation_T": 0.16, "site_moments_μB": {"Pu": 4.8}, "with_spin_orbit": {"sizes_of_spin_moments_μB": {"Pu": 4.64}, "net_spin_moment_μB_per_formula_unit": 4.86}, "without_it_on_the_same_k_points": {"sizes_of_spin_moments_μB": {"Pu": 4.8}, "net_spin_moment_μB_per_formula_unit": 5.0}, "list_of_orders": [{"order": "spins opposed in none of the Pu–Pu pairs at 6.82 Å and half at 7.74 Å", "energy_meV_per_magnetic_atom": -1.1}, {"order": "spins opposed in all of the Pu–Pu pairs at 6.82 Å and all at 7.74 Å", "energy_meV_per_magnetic_atom": -0.8}, {"order": "spins opposed in none of the Pu–Pu pairs at 6.82 Å and all at 7.74 Å", "energy_meV_per_magnetic_atom": -0.1}, {"order": "parallel spins", "energy_meV_per_magnetic_atom": 0}]}, "structure": {"cell": {"a": 13.249, "b": 8.013, "c": 6.824, "beta": 91.65}, "sites": [["Cs", "4i", 0.3491, 0, 0.2269], ["Cu", "2a", 0, 0, 0], ["Pu", "2c", 0, 0, 0.5], ["Br", "4i", 0.148, 0, 0.8241], ["Br", "8j", 0.1041, 0.2556, 0.294]], "relaxed_in": "r²SCAN+U (U = 1 eV on Pu)", "starting_structure": "a calculated one from the Alexandria database"}, "ground_state": {"method": "r²SCAN+U", "program": "dft", "energy_above_hull_meV_per_atom": 16}, "notes_on_the_results": {"notes": ["By their coarse meshes of k-points, the list's energies can be several meV off.", "The crystal's relaxation moved far from the starting structure.", "The crystal's relaxation began in space group P-3m1 with 10 atoms in the primitive cell, and didn't keep that symmetry.", "The magnetic order is undecided, since the lowest states are too close to rank with confidence. One of them has opposed spins and no net moment, and the values are for another.", "No state is clearly lower than this one, of those found from six collinear starts. The list's distances and energies, per Pu, are from rougher runs with fewer k-points, on the structure relaxed from parallel spins. With the full k-points, and relaxed only where that promised a gain, the best other state lies 0.1 meV per Pu lower. That is so slight that parallel spins are shown by convention. In the rougher runs, an opposed order at −0.8 meV per Pu has a gap in r²SCAN+U that is 0.08 eV wider than parallel spins'. The list leaves out further states, from +0.2 up.", "The electrons with a U may settle in several states, and this is the lowest that a search found in this cell. The orbitals with a U have less symmetry than the starting structure, and the atoms were free to follow. An order of f orbitals can distort a crystal far more here than it really does."]}}